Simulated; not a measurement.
{"formula": "KLiFeBr4", "space_group": "I-4", "property": "band gap", "method": {"name": "HSE06, without phonons or spin–orbit coupling", "program": "dft", "known_error": "In our tests on 44 magnetic insulators of 3d metals, HSE06 missed the measured gap, mostly an edge of absorption, by 0.7 eV on average, and was usually too wide."}, "notes": ["Whether the gap is direct is judged in the zone of the magnetic cell, which is twice as large as the crystal's primitive cell and folds its bands.", "Excitations within a partly filled d shell can absorb light far below this gap.", "The remaining notes are on the crystal's structure and ground state.", "r²SCAN+U+rVV10 can choose the wrong magnetic order, or give one to a crystal that really has none."], "caution": "The crystal's structure or ground state is in some doubt; see the notes after the results.", "structure": {"cell": {"a": 7.205, "c": 8.589}, "sites": [["K", "2a", 0, 0, 0], ["Li", "2b", 0, 0, 0.5], ["Fe", "2c", 0, 0.5, 0.25], ["Br", "8g", 0.1839, 0.2377, 0.3564]], "relaxed_in": "r²SCAN+U+rVV10 (U = 2.5 eV on Fe)", "starting_structure": "a calculated one from the Alexandria database"}, "values": {"band_gap_eV": 3.72, "gap_type": "indirect, but nearly direct", "least_direct_gap_eV": 3.73, "sizes_of_the_largest_moments_within_atomic_spheres_μB": {"Fe": 3.57}}, "ground_state": {"method": "r²SCAN+U+rVV10", "program": "dft", "energy_above_hull_meV_per_atom": 97, "band_gap_eV": 2.83, "magnetic_order": "antiferromagnetic", "kind_of_order_is_decided_in_this_method": false}, "notes_on_the_results": {"notes": ["The remaining notes are on the crystal's structure and ground state.", "The magnetic order is undecided, since the lowest states are too close to rank with confidence.", "The gap depends on the order: in r²SCAN+U+rVV10 and on the same k-points, another state, with a net moment of 4.0 μB per formula unit, has a gap that is 0.09 eV narrower."]}, "run_times": {"this_property": ["HSE06 single point with band energies (14 atoms, 18 k-points, bands at 5 k-points, spin-polarised): 58 s on 16 vCPUs (Intel Xeon)."]}}